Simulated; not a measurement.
{"formula": "Cs4CaPb3F12", "space_group": "Im-3m", "property": "refractive index and optical absorption", "method": {"name": "r²SCAN by independent particles, moved to HSE06's gap, without excitons, local fields, phonons or spin–orbit coupling", "program": "dft", "known_error": "In our tests on 54 crystals with direct gaps over 1.2 eV, it missed the refractive index measured below the gap by 3% on average, while Abbe numbers were about a quarter too high, and absorption near the edge was often only half the measured."}, "notes": ["The onsets share the error of HSE06's gap. In our tests on ten halides of Tl or Pb, HSE06 without spin–orbit coupling missed the measured gap by 0.3 eV on average, either way.", "In our tests on five halides of Tl or Pb, HSE06's gap with the coupling was 0.4 to 1.0 eV narrower than the measured one.", "The remaining notes are on the crystal's structure and ground state.", "Without spin–orbit coupling, the gap in r²SCAN of a halide of Tl or Pb is typically about 10% too narrow.", "With spin–orbit coupling a gap in r²SCAN is usually too narrow, so it needn't be nearer the real one than the gap without."], "caution": "Some of these results are doubtful; see the notes after them.", "values": {"refractive_index_at_long_wavelengths": 1.65, "electronic_permittivity": 2.71, "refractive_index_at_589_nm": 1.67, "abbe_number": 32, "onset_of_direct_absorption_at_1_per_μm_eV": 4.58, "onset_above_band_gap_eV": 0.01, "onset_of_direct_absorption_at_10_per_μm_eV": 5.11, "direct_absorption_at_589_nm_per_μm": 0, "efficiency_of_an_ideal_solar_cell_0.5_μm_thick_by_direct_absorption_percent": 0.0}, "structure": {"cell": {"a": 9.514}, "sites": [["Cs", "8c", 0.25, 0.25, 0.25], ["Ca", "2a", 0, 0, 0], ["Pb", "6b", 0, 0.5, 0.5], ["F", "12d", 0.25, 0, 0.5], ["F", "12e", 0.2391, 0, 0]], "relaxed_in": "r²SCAN", "starting_structure": "a calculated one from the Alexandria database"}, "ground_state": {"method": "r²SCAN", "program": "dft", "energy_above_hull_meV_per_atom": 16, "magnetic_order": "none"}, "notes_on_the_results": {"notes": ["Every transition is moved up by 0.68 eV, which makes the least direct gap 4.57 eV, as in HSE06. That is also its band gap. The calculated cell is nearly 4 copies of a smaller one, whose bands it folds together, so the least direct gap here may be an indirect gap of that smaller cell.", "The transition across r²SCAN's least direct gap, at H in this cell's folded zone, is allowed: its Kane energy 2|p|²/m is 6.36 eV, as a mean over polarisations. That is summed over the 3 transitions within about 0.03 eV of the lowest.", "Up to 12 eV, the mean ε₂, smoothed by 0.1 eV, has peaks of 2.1 at 5.8 eV, 2.0 at 7.2 eV, 2.3 at 8.5 eV and 1.5 at 11.3 eV.", "Spin–orbit coupling, which is left out, narrows the band gap by 0.97 eV, and may move the onsets by as much."]}, "run_times": {"this_property": ["HSE06 single point with band energies (20 atoms, 3×3×3 k-mesh, bands at 2 k-points): 30 s on 16 vCPUs (Intel Xeon).", "r²SCAN single point with independent-particle optics (20 atoms, 4×4×4 k-mesh, 173 bands, k·p interpolation between the k-points): 94 s on 4 vCPUs (Intel Xeon).", "r²SCAN single point with independent-particle optics (20 atoms, 4×4×4 k-mesh, 1 k-point for the optics, 48 empty bands): 30 s on 4 vCPUs (Intel Xeon).", "Together these used 16 vCPU-minutes."]}}